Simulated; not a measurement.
{"formula": "Ba2AgAl2", "space_group": "C2/c", "property": "electric field gradients and quadrupole couplings", "method": {"name": "r²SCAN", "program": "dft", "known_error": "In our tests on 74 crystals, 83 quadrupole couplings of various elements lay typically 10% from the measured ones, and within 25% four times in five, though small ones can be far off."}, "notes": ["The gradients are for atoms at rest. Vzz is the tensor's principal value of largest size. A coupling is the size of eQVzz/h, for the isotope's tabulated quadrupole moment Q (Stone, IAEA, INDC(NDS)-0833, 2021)."], "caution": "Some of these results are doubtful; see the notes after them.", "values": {"sites": {"Ba": {"Vzz_1e21_V_per_m2": 11.6, "asymmetry": 0.88, "isotope": "137Ba", "quadrupole_coupling_size_MHz": 66.2, "highest_NQR_line_MHz": 37.1}, "Ag": {"Vzz_1e21_V_per_m2": 8.65, "asymmetry": 0.78}, "Al": {"Vzz_1e21_V_per_m2": 1.55, "asymmetry": 0.6, "Vzz_axis": "at 80° to its shortest bond (to Ag)", "isotope": "27Al", "quadrupole_coupling_size_MHz": 5.5, "highest_NQR_line_MHz": 1.55}}}, "structure": {"cell": {"a": 11.526, "b": 7.704, "c": 7.697, "beta": 112.97}, "sites": [["Ba", "8f", 0.1917, 0.0156, 0.4801], ["Ag", "4e", 0, 0.6605, 0.25], ["Al", "8f", 0.0435, 0.3523, 0.11]], "relaxed_in": "r²SCAN", "starting_structure": "a calculated one from the Alexandria database"}, "ground_state": {"method": "r²SCAN", "program": "dft", "energy_above_hull_meV_per_atom": 67, "magnetic_order": "none"}, "notes_on_the_results": {"notes": ["By Löwdin's projections, Al's p orbital along the axis of Vzz holds 0.77 electrons, and the two across it 0.83 each on average. These counts move charge from anions to cations, so they compare only between sites with like neighbours, and to about 0.03 electron. In our tests an imbalance of under 0.2 electron followed the gradient poorly.", "At Ba and Ag, a coarser mesh of k-points may change the gradient by up to a quarter, or by 0.04 × 10²¹ V/m² where it is small.", "Where the asymmetry is near 1, Vzz's sign and axis say little."]}, "run_times": {"this_property": ["r²SCAN single point with electric field gradients, 2 runs (10 atoms): 13 s (648 k-points) and 28 s (1,296 k-points) on 16 vCPUs (AMD EPYC).", "r²SCAN single point (10 atoms, 294 k-points): 13 s on 16 vCPUs (AMD EPYC).", "Together these used 14 vCPU-minutes."]}}